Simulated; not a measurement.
{"formula": "Hf3Rh4Si4", "space_group": "Immm", "property": "optical response and colour of a metal", "method": {"name": "r²SCAN", "program": "dft", "known_error": "In our tests on 21 metals, its reflectance near 633 nm missed the measured one by 4 percentage points in the median, but by 19 to 28 in copper, TiN and AuAl₂, and in an earlier test by 38 in VN."}, "notes": ["The spectrum is that of independent particles, without local fields or spin–orbit coupling. The free electrons' damping isn't calculated, but taken as 0.1 eV. The transitions between bands are smeared by 0.1 eV, and their lifetimes, which would smooth peaks and dips, are left out.", "A reflectance is a flat surface's at normal incidence, and the colour is that of its mirror reflection in daylight. They and ε are means over polarisations. The film is free-standing and has that mean ε, and the sunlight is AM1.5G. The sphere is far smaller than the wavelength, and a value for a range is a mean over photon energy.", "The lowest plasmon is taken as the first energy at which ε₁ rises through zero with an ε₂ under 2, or under 5 if that zero is sharp. The strongest peak of energy loss can lie far higher. Over 8 eV ε₁ often grazes zero, so the plasmon can be many eV wide, and another zero could have counted. Its energy hasn't been tested against measurement."], "structure": {"cell": {"a": 3.832, "b": 6.822, "c": 12.93}, "sites": [["Hf", "2a", 0, 0, 0], ["Hf", "4j", 0.5, 0, 0.3775], ["Rh", "8l", 0, 0.2977, 0.3275], ["Si", "4h", 0, 0.1887, 0.5], ["Si", "4i", 0, 0, 0.2188]], "relaxed_in": "r²SCAN", "starting_structure": "a calculated one from the Alexandria database"}, "values": {"unscreened_plasma_energy_of_free_electrons_eV": 3.51, "least_unscreened_plasma_energy_over_polarisations_eV": 2.48, "polarisation_of_plasmon_and_onset": "along a", "lowest_plasmon_eV": 19.89, "interband_onset_eV": null, "reflectance_percent": {"450 nm": 51, "550 nm": 49, "633 nm": 51, "650 nm": 51}, "permittivity_at_633_nm": {"ε1": 6.0, "ε2": 22}, "interband_ε2": {"0.5 eV": 37, "0.75 eV": 22, "1 eV": 15, "1.25 eV": 22, "1.5 eV": 23, "2 eV": 21, "3 eV": 15, "5 eV": 8.9}, "colour_CIELAB": {"L*": 76, "a*": 2, "b*": -1, "C*": 2}, "sunlight_absorbed_by_an_opaque_piece_percent": 48, "daylight_through_a_10_nm_film_percent": 23, "width_of_hyperbolic_range_eV": 0.0, "absorption_of_a_small_sphere_in_water_um2_per_um3": {"400 to 700 nm": 13, "700 to 1350 nm": 5.0}, "mean_interband_ε2_from_800_to_2500_nm": 22}, "ground_state": {"method": "r²SCAN", "program": "dft", "energy_above_hull_meV_per_atom": 26, "magnetic_order": "none"}, "notes_on_the_results": {"notes": ["The free electrons' plasma energy is 3.51 eV (4.5 along a, 2.5 along b and 3.2 along c). The plasmon is given for light polarised along a, where the crystal conducts best. That polarisation's ε₁ first rises through zero at 1.09 eV, but with an ε₂ of 15 that is too damped to count as a plasmon. The lowest zero that is sharp, or has little loss, is the plasmon at 19.89 eV.", "Up to 8 eV, the mean ε₂ of the transitions between bands has a local peak of 23 at 1.6 eV. For light polarised along a, the ε₂ of the transitions between bands is already over 1 at 0.3 eV, the lowest energy that is looked at, so no onset is given. A clear window, in which it stays under 1 just above the plasmon, is looked for only where the plasmon lies under 5 eV.", "At 633 nm, depending on the polarisation, it reflects 53% along a, 54% along b and 46% along c, a contrast of 8 points.", "The absorption of a small sphere of it in water has no strong, clear peak between 0.5 and 5 eV, but rises to 46 μm² per μm³ by 5 eV. The sphere's plasmon needs ε₁ near −3.5 and a small ε₂.", "From 2.49 eV to 3.84 eV, ε₁ is negative for one polarisation and positive for another, and that is the widest of several such stretches. But to count as hyperbolic it has to be larger in size than ε₂ in both, and no such range is 0.05 eV wide. Within that stretch it comes nearest at 3.17 eV, where ε is 0.78 + 10i along a, −3.5 + 14i along b and 4.7 + 18i along c."]}, "run_times": {"this_property": ["r²SCAN single point with independent-particle optics (11 atoms, 432 k-points, 169 bands, k·p interpolation between the k-points): 2.6 min on 4 vCPUs (AMD EPYC)."]}}